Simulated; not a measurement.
{"title": "Selective deposition: HfCl₄ [hafnium tetrachloride] on a layer of the inhibitor butanal on hydroxylated monoclinic ZrO₂(-111), with 4.5 bridging OH per nm²", "layer": {"each_molecule_binds_by": "butanal + H* → C₄H₉O*", "molecules_in_the_full_cell": 4, "molecules_per_nm2": 3.0, "note": "The layer is taken as given here, whether or not it would form and last at a process's temperature."}, "notation": "A star marks what is bound to the surface, and an inhibitor's group is written as its formula in square brackets.", "series": [{"series": "Selective deposition: HfCl₄ [hafnium tetrachloride] on a layer of butanal on each surface", "what_changes": "the surface"}, {"series": "Selective deposition: each precursor on a layer of butanal on hydroxylated monoclinic ZrO₂(-111), with 4.5 bridging OH per nm²", "what_changes": "the precursor"}, {"series": "Selective deposition: HfCl₄ [hafnium tetrachloride] on a layer of each inhibitor on hydroxylated monoclinic ZrO₂(-111), with 4.5 bridging OH per nm²", "what_changes": "the inhibitor"}], "method": {"slab": "The slab was cut from the bulk crystal, with 3 trilayers, of which the lowest is held. Water was split on it, at places that were sought with the learned potential PET-MAD and ranked in r²SCAN+rVV10. Its back has the same ending, which is held too. Learned potentials proposed the layer's packing. For this record DFT relaxed all but the 45 held atoms of the slab's 178 (Zr₃₆C₁₆H₄₄O₈₂), in a periodic cell of 11.97 by 12.18 Å at 114° (1.33 nm²) that is 30 Å high. Those atoms and that height are the full layer's.", "dft": "Plane-wave PAW DFT, with a cutoff of 540 eV (around which the plane waves fade out), the Γ point alone, Gaussian smearing of 0.01 eV and a dipole correction. Each gas is one molecule in a box, at the same cutoff. Structures were converged on r²SCAN+rVV10's own forces, to 0.05 eV/Å, or at worst 0.1, unless a doubt says otherwise, by our optimiser, in which a learned potential only chooses the next point. Each energy is then a single point with a search for lower electronic states, magnetic ones included. The values in HSE06-D3(BJ), optB88-vdW, rev-vdW-DF2 and ωB97M-V are such single points on r²SCAN+rVV10's structures, and not those methods' own minima or saddles.", "search": "The structures were proposed by the potential PET-MAD (PET-MAD-S 1.6, learned from r²SCAN without spin), with D3(BJ) added. For binding, the whole precursor was dropped on the layer from up to 32 starts, and the lowest were briefly annealed with the layer. A reaction's own start counts as bound too, unless the potential's way in to it has a hump that would hinder it. A lower start behind such a hump is noted, or listed as a reaction if it binds by over 1.8 eV. Each search's energies count from the lowest, in DFT, of a few forms of the layer alone, among them any lower one that it had itself made. These reactions were searched, unless a note says otherwise: the sort that is fastest on the clean face and up to two others, at the roomiest places that the layer leaves, and the likeliest of a few sorts of attack on the inhibitor. For each, the precursor was lowered into the layer from up to 32 starts, held with its bonds half made, and annealed. The lowest structures were climbed to saddles, or scanned along those bonds. Where the top was low, the precursor was also drawn back out by stages, to look for a higher point on its way in. DFT then converged the best path's top and its products, but didn't follow the path between them. A saddle has a negative curvature in DFT along the reacting bonds, and may have soft unstable motions besides. Where none was reached, the top is a structure that springs held, without the springs' energy, which can lie above or below the true saddle. Where the way in has a top too, the values are for the one whose free energy at 500 K is estimated to be higher, and each rate takes whichever is higher by its own method and temperature. A second learned potential also annealed some of the best structures, and its structure is used where DFT found that clearly lower. A lower pose or path, or another reaction altogether, may exist.", "states": "All of these are r²SCAN+rVV10's, unless a key names another method. An atom's number is its place in the cell, and a bonded neighbour is any atom within about 1.3 times the sum of the covalent radii, which at a saddle can be a mere contact. Energies count from the surface before the step, with any arriving gas far away. A slab's gap and edges are those of the whole thin slab at its k-points, surface states and underside included, so they aren't the material's own. The dipole is the whole cell's, and is positive where its positive end is on top. The room above a site is the mean distance to the inhibitors' nearest heavy atom from points 1.5, 3 and 4.5 Å above it, each counted up to 6 Å. Positions are those of the precursor and the atoms that hold it, with the vacuum along +z.", "rates": "Rates are by transition-state theory, from each named method's energies on r²SCAN+rVV10's structures, with a value for each temperature. The spread is the range of the methods' logarithms. rev-vdW-DF2 and optB88-vdW are close kin, so their agreement shows little. Gases are ideal, with their translation, rigid rotation, symmetry number and spin. Calculated vibrations are r²SCAN+rVV10's harmonic ones, of the whole molecule and of the surface's light atoms that it engages. A small imaginary one counts as real, and any under 50 cm⁻¹ is raised to that. Vibrations from the clean face are r²SCAN+rVV10's harmonic ones for the same sort of state without the inhibitor, so they leave out any entropy that crowding takes. Estimated vibrations come from a rule of ours, which turns a gas's rigid motions into soft vibrations and is fitted to calculated ones, so their prefactors are only typical ones. On 919 calculated states, most of them outside that fit, it misses the free energy's thermal part by 12% on average (about 13-fold in a rate at 280 °C), and by far more with bulky ligands, so it's shifted to match a like calculated state where there is one. Every site is taken to cover 0.2 nm², to match the calculated one, to ignore its neighbours and to trap each molecule that strikes it while it's empty. Desorption follows from that by detailed balance. “At once” marks a constant over kT/h, about 10¹³ s⁻¹, where this theory fails and no spread is given. A reaction's rate is how fast an unreacted site is converted for good, if that were its only reaction. A product can fall back until its by-product leaves, or until a further step uses it up, which is assumed to take a second. Only the time that a site spends unreacted is counted, so a rate can exceed that step's. The rate includes the wait for a molecule, so it can't exceed the collisions, and methods that all reach that limit may still differ on the barrier. Tunnelling, other conformers and a weakly bound molecule's free gliding are left out, so the spread isn't the whole error. These are single steps on an ideal face, and not rates of growth."}, "known_errors": ["This method's transition states missed our check against measurements: r²SCAN+rVV10 put 18 of 19, mostly of small molecules on silicon and metals, lower against the gas than experiments do, and was off by 0.38 eV on average (76% of their mean size, or 3.7 decades in a rate at 250 °C), and rev-vdW-DF2 by 0.30 eV (59%). A second check judged r²SCAN+rVV10's mean errors by pass marks that we fixed beforehand. Its measurements are mostly of small molecules, and its desorptions mostly of weakly bound ones, near 200 K. The 55 free-energy barriers to desorption from metals were 22% off, mostly too high, which passes, but is no better than guessing one value for all (rev-vdW-DF2 was 30% off, mostly too low, and misses). Without Au and Ag r²SCAN+rVV10's error is 32%, which would miss. The 31 on bare oxides and graphite were 18% off, which passes (rev-vdW-DF2 was 29% off, and misses). The 20 prefactors of desorption were 1.5 decades off, mostly too high, which only just passes, but is no better than guessing one value for all. The 16 free-energy barriers to a first reaction on metals were 26% off, mostly too low, which misses (rev-vdW-DF2 was 26% off, mostly too low, and misses). The 14 free-energy barriers to a layer's decomposition on metals were 51% off, mostly too high, which misses, and is no better than guessing one value for all (rev-vdW-DF2 was 50% off, and misses). The worst was four times too high, in a perfect layer that left its fragments no free site, and 3 more layers gave no value. The 10 chances that a precursor reacts at a collision were 4.2 decades off, too high in 8, which misses, and is no better than guessing one value for all (rev-vdW-DF2 was 4.0 decades off, too high in 8, and misses). About half of those references are our estimates from the dose that saturates a face, whereas the calculation is for its best site. The 12 chances that H₂ or CH₄ reacts at a collision with a metal were 1.6 decades off, too high in 12, which passes (rev-vdW-DF2 was 1.0 decades off, too high in 10, and passes). The 43 full layers' densities were 27% off, which misses. On metals the outcome was right for 42 of 43 molecules that react on heating, and 18 of 27 that leave whole, which misses. Another 5 of its slowest cases hadn't ended. No rate was checked for a precursor of Mo, Ru or Hf, on a native oxide, or for any precursor on a layer.", "The layer is one packing in a small periodic cell, on an ideal slab, and a missing molecule repeats in every cell. A real layer has a range of gaps, and boundaries and dirt, and can spread aside to make room. A co-reactant can also change it, as by hydrolysing a silane's remaining ligands. So these numbers don't say whether a real film grows. No barrier in a layer has been checked against a measurement.", "Forty cases on layers were searched again, from another seed and with twice the effort. In r²SCAN+rVV10, 76 bound states moved by 0.06 eV on average (5% of the binding), and three were lower by 0.2 to 0.9 eV. 126 reactions' tops moved by 0.15 eV (13% of their mean distance from the gas's level): 12 were lower by 0.2 to 1.3 eV, and 14 higher by 0.2 to 1.0. So the fastest rate at 250 °C moved over a hundredfold on 17 of 75 faces. Both searches share their potentials and their rules for sites, and can miss the same path.", "Outside the rates, energies are electronic ones, extrapolated to no smearing, with no zero-point, thermal or entropy terms and no spin–orbit coupling. They hold for this slab and coverage, and the slab's size wasn't varied for this case.", "These are calculated steps on ideal slabs, and no forecast of whether or where a film grows, even where the methods agree. A rule that we built on such steps called 22 of 50 published cases of selective deposition rightly (44%), where always saying “no selectivity” gets 25."], "on_the_full_layer": {"the_layer_alone": {"room_above_the_roomiest_site_Å": 2.9, "gap_eV": {"r²SCAN+rVV10": 4.3, "HSE06-D3(BJ)": 5.44}, "band_edges_from_the_vacuum_eV": {"r²SCAN+rVV10": {"highest_filled": -5.8, "lowest_empty": -1.5}, "HSE06-D3(BJ)": {"highest_filled": -6.55, "lowest_empty": -1.11}}, "dipole_e_Å": 0.44}, "binding": {"value": {"quantity": "adsorption energy of the whole precursor, which is negative where it binds", "eV": {"r²SCAN+rVV10": -1.56, "HSE06-D3(BJ)": -1.74, "optB88-vdW": -1.4, "rev-vdW-DF2": -1.15, "ωB97M-V": -1.79}, "agreement": "The slab's 5 methods with dispersion agree on the sign, and span 0.64 eV, or 41% of r²SCAN+rVV10's value."}, "held_by": "bonding of its Hf to the face's O, bonding of its Hf to an inhibitor's O, bonding of its Cl to the face's Zr, hydrogen bonding of its Cl to the face's H and hydrogen bonding of its Cl to an inhibitor's H", "shortest_distances_Å": {"its Cl to the face's Zr": 2.64, "its Hf to an inhibitor's O": 2.26, "its Hf to the face's O": 2.09}, "height_of_its_Hf_above_the_undisturbed_layer's_highest_heavy_atom_Å": -2.3, "bader_charge_of_the_bound_molecule_e": -0.1}, "reactions": [{"sort": "exchange of its Cl with the face's O–H"}, {"sort": "an attack at the inhibitor's own O–H"}], "not_searched": ["The clean face's reaction HfCl₄ → HfCl₃* + Cl* wasn't searched here."], "rates": {"celsius": [150, 250, 350], "gas_pressure_Pa": 10, "log10_collisions_with_a_site_per_second": [4.2, 4.1, 4.1], "the_whole_molecule": {"vibrations": "estimated", "entropy_of_adsorption_J_per_mol_K_at_250_C_and_1_bar": -200, "desorption": {"log10_prefactor_per_second_at_250_C": 18.3, "arrhenius_activation_energy_eV_at_250_C": {"r²SCAN+rVV10": 1.58, "rev-vdW-DF2": 1.17, "optB88-vdW": 1.43, "HSE06-D3(BJ)": 1.77, "ωB97M-V": 1.81}, "log10_rate_constant_per_second": {"r²SCAN+rVV10": [-0.5, 3.1, 5.5], "rev-vdW-DF2": [4.4, 7.1, 8.9], "optB88-vdW": [1.3, 4.6, 6.8], "HSE06-D3(BJ)": [-2.7, 1.3, 4.0], "ωB97M-V": [-3.3, 0.9, 3.7], "spread": [7.7, 6.2, 5.2]}}, "log10_share_of_sites_taken_if_it_did_not_react": {"r²SCAN+rVV10": [0.0, 0.0, -1.5], "rev-vdW-DF2": [-0.4, -2.9, -4.8], "optB88-vdW": [0.0, -0.6, -2.7], "HSE06-D3(BJ)": [0.0, 0.0, -0.3], "ωB97M-V": [0.0, 0.0, -0.1], "spread": [0.4, 2.9, 4.7]}}}}, "on_the_layer_with_one_molecule_missing": {"the_layer_alone": {"room_above_the_roomiest_site_Å": 3.8, "gap_eV": {"r²SCAN+rVV10": 4.22, "HSE06-D3(BJ)": 5.32}, "band_edges_from_the_vacuum_eV": {"r²SCAN+rVV10": {"highest_filled": -5.86, "lowest_empty": -1.64}, "HSE06-D3(BJ)": {"highest_filled": -6.58, "lowest_empty": -1.25}}, "dipole_e_Å": 0.34}, "binding": {"value": {"quantity": "adsorption energy of the whole precursor, which is negative where it binds", "eV": {"r²SCAN+rVV10": -2.94, "HSE06-D3(BJ)": -3.34, "optB88-vdW": -2.7, "rev-vdW-DF2": -2.46, "ωB97M-V": -3.28}, "agreement": "The slab's 5 methods with dispersion agree on the sign, and span 0.88 eV, or 30% of r²SCAN+rVV10's value."}, "held_by": "bonding of its Hf to the face's O and bonding of its Cl to the face's Zr", "shortest_distances_Å": {"its Hf to the face's O": 2.12}, "height_of_its_Hf_above_the_undisturbed_layer's_highest_heavy_atom_Å": -2.1, "bader_charge_of_the_bound_molecule_e": -0.15, "changes_among_the_surface's_own_bonds": "Zr91–O117 parted"}, "reactions": [{"sort": "exchange of its Cl with the face's O–H"}, {"sort": "an attack at the inhibitor's own O–H"}], "not_searched": ["The clean face's reaction HfCl₄ → HfCl₃* + Cl* wasn't searched here."], "rates": {"celsius": [150, 250, 350], "gas_pressure_Pa": 10, "log10_collisions_with_a_site_per_second": [4.2, 4.1, 4.1], "the_whole_molecule": {"vibrations": "estimated", "entropy_of_adsorption_J_per_mol_K_at_250_C_and_1_bar": -180, "desorption": {"log10_prefactor_per_second_at_250_C": 17.3, "arrhenius_activation_energy_eV_at_250_C": {"r²SCAN+rVV10": 2.83, "rev-vdW-DF2": 2.35, "optB88-vdW": 2.58, "HSE06-D3(BJ)": 3.23, "ωB97M-V": 3.16}, "log10_rate_constant_per_second": {"r²SCAN+rVV10": [-16.4, -10.0, -5.6], "rev-vdW-DF2": [-10.7, -5.3, -1.7], "optB88-vdW": [-13.5, -7.6, -3.6], "HSE06-D3(BJ)": [-21.2, -13.8, -8.9], "ωB97M-V": [-20.4, -13.2, -8.3], "spread": [10.5, 8.5, 7.2]}}, "log10_share_of_sites_taken_if_it_did_not_react": {"r²SCAN+rVV10": [0.0, 0.0, 0.0], "rev-vdW-DF2": [0.0, 0.0, 0.0], "optB88-vdW": [0.0, 0.0, 0.0], "HSE06-D3(BJ)": [0.0, 0.0, 0.0], "ωB97M-V": [0.0, 0.0, 0.0], "spread": [0.0, 0.0, 0.0]}}}}, "notes_on_the_results": {"doubts": ["Every OH bridges two Zr, whereas half of those on the like face of HfO₂ are terminal, so the two differ in their sites as well as their cation."]}, "run_times": ["annealing of the layer with the learned potential PET-MAD and D3(BJ), 2 runs (165 to 178 atoms): 391 to 749 s each on 16 vCPUs (AMD EPYC, Intel Xeon).", "search for the precursor's poses on the layer with the learned potential PET-MAD and D3(BJ), 2 runs (170 to 183 atoms): 652 to 1,047 s each on 16 vCPUs (AMD EPYC, Intel Xeon).", "search for the precursor's reaction in the layer with the learned potential PET-MAD and D3(BJ), 4 runs (170 to 183 atoms): 2,808 to 3,827 s each on 16 vCPUs (Intel Xeon).", "r²SCAN+rVV10 relaxation of a molecule in the DFT code, with the learned potential PET-MAD choosing the steps, 2 runs (2 to 5 atoms): 15 to 19 s each on 8 vCPUs (AMD EPYC).", "r²SCAN+rVV10 single point of a molecule in the DFT code, with a search for lower electronic states, 2 runs (2 to 5 atoms): 16 to 35 s each on 8 vCPUs (AMD EPYC).", "r²SCAN+rVV10 relaxation, with the learned potential PET-MAD choosing the steps, 14 runs (165 to 183 atoms): 33 to 202 s each on 16 vCPUs (AMD EPYC, Intel Xeon).", "anneals by molecular dynamics, and relaxations with a learned potential, and not DFT, 6 runs (170 to 183 atoms): 66 to 158 s each on one shared H100.", "r²SCAN+rVV10 single point, with a search for lower electronic states, 13 runs (165 to 183 atoms): 102 to 452 s each on 16 vCPUs (AMD EPYC, Intel Xeon).", "r²SCAN+rVV10 held relaxation, with the learned potential PET-MAD choosing the steps, 2 runs (183 atoms): 78 to 177 s each on 16 vCPUs (AMD EPYC, Intel Xeon).", "r²SCAN+rVV10 search for a saddle in the DFT code, with the learned potential PET-MAD choosing the steps, 4 runs (170 to 183 atoms): 129 to 1,209 s each on 16 vCPUs (AMD EPYC, Intel Xeon).", "rev-vdW-DF2 single point, with a search for lower electronic states, 2 runs (165 to 178 atoms): 57 to 163 s each on 16 vCPUs (AMD EPYC, Intel Xeon).", "optB88-vdW single point, with a search for lower electronic states, 2 runs (165 to 178 atoms): 48 to 60 s each on 16 vCPUs (AMD EPYC).", "HSE06-D3(BJ) single point, with a search for lower electronic states, 2 runs (165 to 178 atoms): 414 to 769 s each on 16 vCPUs (AMD EPYC, Intel Xeon).", "ωB97M-V single point, with a search for lower electronic states, 2 runs (165 to 178 atoms): 2,291 to 5,713 s each on 16 vCPUs (AMD EPYC, Intel Xeon).", "rev-vdW-DF2 single point of a molecule in the DFT code, with a search for lower electronic states, 2 runs (2 to 5 atoms): 15 to 25 s each on 8 vCPUs (AMD EPYC).", "optB88-vdW single point of a molecule in the DFT code, with a search for lower electronic states, 2 runs (2 to 5 atoms): 11 to 25 s each on 8 vCPUs (AMD EPYC).", "HSE06-D3(BJ) single point of a molecule in the DFT code, with a search for lower electronic states, 2 runs (2 to 5 atoms): 14 to 31 s each on 8 vCPUs (AMD EPYC).", "ωB97M-V single point of a molecule in the DFT code, with a search for lower electronic states, 2 runs (2 to 5 atoms): 35 to 54 s each on 8 vCPUs (AMD EPYC).", "rev-vdW-DF2 single points on 6 structures in the DFT code, with a search for lower electronic states (183 atoms): 424 s on 16 vCPUs (AMD EPYC).", "optB88-vdW single points on 6 structures in the DFT code, with a search for lower electronic states (183 atoms): 433 s on 16 vCPUs (AMD EPYC).", "HSE06-D3(BJ) single points on 6 structures in the DFT code, with a search for lower electronic states (183 atoms): 8,545 s on 16 vCPUs (Intel Xeon).", "ωB97M-V single points on 6 structures in the DFT code, with a search for lower electronic states (183 atoms): 23,416 s on 16 vCPUs (Intel Xeon).", "r²SCAN+rVV10 force constants by finite differences in the DFT code, 2 runs (178 to 183 atoms): 331 to 705 s each on 16 vCPUs (AMD EPYC).", "r²SCAN+rVV10 force constants by finite differences in the DFT code (5 atoms): 127 s on 8 vCPUs (AMD EPYC).", "rev-vdW-DF2 single points on 5 structures in the DFT code, with a search for lower electronic states (170 atoms): 725 s on 16 vCPUs (Intel Xeon).", "optB88-vdW single points on 5 structures in the DFT code, with a search for lower electronic states (170 atoms): 823 s on 16 vCPUs (Intel Xeon).", "HSE06-D3(BJ) single points on 5 structures in the DFT code, with a search for lower electronic states (170 atoms): 6,446 s on 16 vCPUs (Intel Xeon).", "ωB97M-V single points on 5 structures in the DFT code, with a search for lower electronic states (170 atoms): 8,831 s on 16 vCPUs (AMD EPYC)."]}